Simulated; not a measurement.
{"formula": "La2O2S", "space_group": "P-3m1", "property": "relaxed structure and ground state", "method": {"name": "r²SCAN", "program": "VASP 6.6.1", "in_general": "The crystal is relaxed with density functional theory in VASP, a plane-wave PAW code, using r²SCAN, a meta-GGA functional, with spin. DFT starts from a learned potential's guess (PET-MAD or PET-OMat) where that lies near the starting structure, and from the starting structure too where the guess goes far. A few collinear magnetic orders are tried wherever a moment survives, and the relaxation keeps the starting symmetry unless such an order lowers it. All this is at 0 K, for perfectly ordered crystals, without zero-point energy, spin–orbit coupling, a Hubbard U or long-range dispersion forces. VASP gives the energies, forces and stresses, and our own optimiser moves the atoms and the cell, with the stress corrected for the finite cutoff."}, "values": {"volume_Å3_per_atom": 19.84, "density_g_per_cm3": 5.72, "formation_energy_eV_per_atom": -3.473, "cohesive_energy_eV_per_atom": 6.75, "band_gap_eV": 3.38, "least_direct_gap_eV": 3.57, "magnetic_order": "none"}, "structure": {"cell": {"a": 4.058, "c": 6.959}, "sites": [["La", "2d", "1/3", "2/3", 0.2808], ["O", "2d", "1/3", "2/3", 0.6277], ["S", "1a", 0, 0, 0]], "relaxed_in": "r²SCAN", "starting_structure": "a measured one from the Crystallography Open Database", "before_relaxation": {"space_group": "P-3m1", "cell": {"a": 4.049, "c": 6.939}, "sites": [["La", "2d", "1/3", "2/3", 0.2793], ["O", "2d", "1/3", "2/3", 0.6287], ["S", "1a", 0, 0, 0]]}}, "measured": ["Measured at an unlisted temperature: a = 4.049 Å and c = 6.939 Å (Morosin, Acta Crystallographica B 29, 2647, 1973; COD 2106402). The relaxed volume is 0.7% larger. In the measured cell, the relaxed fractional coordinates put every atom within 0.01 Å of its measured place."], "notes_on_the_results": {"notes": ["Relaxed La₂O₂S: space group P-3m1, 5 atoms in the primitive cell, 19.84 Å³ per atom, 5.72 g/cm³", "Neighbours: La has 4 O (1 at 2.41 and 3 at 2.43 Å) and 3 S at 3.05 Å. O has 4 La (1 at 2.41 and 3 at 2.43 Å). S has 6 La at 3.05 Å. The shortest La–La distance is 3.85 Å.", "Formation energy: −3.473 eV per atom, from double hcp La (space group P6_3/mmc), O₂ molecules and orthorhombic S₈ (space group Fddd).", "Magnetism: no moments survive from a start with parallel spins.", "Band gap (r²SCAN): 3.38 eV, indirect, from A to K. The least direct gap is 3.57 eV, at Γ."]}, "run_times": {"this_calculation": ["VASP, r²SCAN single point, 2 runs (5 atoms): 65 s (243 k-points) and 82 s (75 k-points, spin-polarised, light settings) on 4 vCPUs (AMD EPYC).", "The learned potential PET-OMat, finite-difference Hessian to precondition DFT's relaxation (5 atoms): 10 s on 4 vCPUs (AMD EPYC).", "VASP, r²SCAN relaxation (5 atoms, 75 k-points, 2 steps): 78 s on 4 vCPUs (Intel Xeon).", "VASP, r²SCAN single point with band energies (5 atoms, 144 k-points, bands at 105 k-points): 1.9 min on 4 vCPUs (Intel Xeon).", "Together these used 23 vCPU-minutes."]}}